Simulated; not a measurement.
{"formula": "Sr2GaNbO6", "space_group": "C2/m", "property": "orbital make-up of the electronic states", "method": {"name": "r²SCAN, with Löwdin's projections of the states", "program": "our DFT code", "known_error": "In our tests on 61 crystals, our DFT code and VASP agreed within 0.05 eV on a centre and 1 point on a share nine times in ten, but another choice of orbitals often changes a share by 10 to 60% of itself, and typically moves a centre by 0.1 eV, or by 0.3 for an early metal's d and 0.7 for a metal's p."}, "notes": ["Our DFT code projects the states on free atoms' orbitals, made orthogonal by Löwdin's method, and our own script averages over energy, so counts and shares are approximate.", "A shell's centre is the mean energy of the middle 80% of its filled states, over all its element's atoms, and its marks are the means around their 10% and 90% points. Its count includes its share of the bonds, so a formally empty shell has one too.", "What a shell has below the lowest energy that is counted, as in the 2s bands of N, O and F, is left out, so its count can be short.", "Energies are from the valence-band top, and states are counted down to −12 eV, or −17 for Ga 4s. A shell may have gaps between its marks, so its centre is a mean and needn't be a level. Weight in a distant band can pull a mark far out, and the centre too.", "The shares of the highest filled and the lowest empty state are means over any states that are degenerate with them. Those within 0.3 eV can differ, since a flatter band nearby can outweigh that state.", "The rest of the states lies in shells that aren't named, such as most elements' outer s, or in no orbital, as between the atoms. Most metals' empty p shells aren't projected on, so their neighbours' counts and shares take in part of that weight.", "The empty d shell of Sr is projected on for the shares, and not for the counts.", "The d shell of Sr is wide enough to take in part of the neighbours' states, so its weight in the filled states can be too high.", "The remaining notes are on the crystal's structure and ground state.", "In a wide-gap oxide of Ti, V, Nb, Ta, Mo or W, the gap in r²SCAN is typically 0 to 15% below the measured edge of absorption, by our tests."], "values": {"filled_shells": {"Ga 4s": {"electrons_per_atom": 0.5, "centre_eV": -6.09, "lower_mark_eV": -6.5, "upper_mark_eV": -4.6}, "Ga 4p": {"electrons_per_atom": 0.7, "centre_eV": -3.87, "lower_mark_eV": -4.7, "upper_mark_eV": -1.8}, "Nb 4d": {"electrons_per_atom": 2.6, "centre_eV": -3.58, "lower_mark_eV": -5.0, "upper_mark_eV": -2.3}, "O 2p": {"electrons_per_atom": 5.0, "centre_eV": -2.01, "lower_mark_eV": -4.5, "upper_mark_eV": -0.5}}, "shares_within_0.3_eV_of_the_valence_band_top_percent": {"O 2p": 97, "Sr 4d": 2, "the rest": 1}, "shares_within_0.3_eV_of_the_conduction_band_bottom_percent": {"Nb 4d": 68, "O 2p": 20, "Sr 4d": 6, "Ga 4p": 1, "the rest": 5}, "shares_of_the_highest_filled_state_percent": {"O 2p": 98, "Sr 4d": 1, "the rest": 1}, "shares_of_the_lowest_empty_state_percent": {"Nb 4d": 63, "O 2p": 23, "Sr 4d": 7, "the rest": 7}}, "structure": {"cell": {"a": 9.652, "b": 5.574, "c": 5.593, "beta": 125.4}, "sites": [["Sr", "4i", 0.2503, 0, 0.7516], ["Ga", "2a", 0, 0, 0], ["Nb", "2d", 0, 0.5, 0.5], ["O", "4i", 0.2499, 0, 0.2887], ["O", "8j", 0.0199, 0.2498, 0.7699]], "relaxed_in": "r²SCAN", "starting_structure": "a calculated one from the Alexandria database"}, "ground_state": {"method": "r²SCAN", "program": "our DFT code", "energy_above_hull_meV_per_atom": 0, "magnetic_order": "none"}, "notes_on_the_results": {"notes": ["The remaining notes are on the crystal's structure and ground state.", "The crystal's relaxation began in space group P2_1/c with 20 atoms in the primitive cell, and ended within 0.03 Å of the higher symmetry of space group C2/m."]}, "run_times": {"this_property": ["Our DFT code, r²SCAN single point with density of states, 2 runs (10 atoms, 7×7×7 k-mesh, 14×14×14 k-mesh for the density of states): 25 to 36 s each on 16 vCPUs (AMD EPYC).", "Of these, the runs added for the analysis of the shells (methods run: r²SCAN) used 6.7 vCPU-minutes.", "Of these, the runs added for the analysis of the band edges (methods run: r²SCAN) used 9.6 vCPU-minutes.", "A calculation may also rest on runs that weren't added for it."]}}